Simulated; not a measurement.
{"formula": "Y6CP2", "space_group": "P2_1/c", "property": "orbital make-up of the electronic states", "method": {"name": "r²SCAN, with Löwdin's projections of the states", "program": "our DFT code", "known_error": "In our tests on 61 crystals, our DFT code and VASP agreed within 0.05 eV on a centre and 1 point on a share nine times in ten, but another choice of orbitals often changes a share by 10 to 60% of itself, and typically moves a centre by 0.1 eV, or by 0.3 for an early metal's d and 0.7 for a metal's p."}, "notes": ["Our DFT code projects the states on free atoms' orbitals, made orthogonal by Löwdin's method, and our own script averages over energy, so counts and shares are approximate.", "A shell's centre is the mean energy of the middle 80% of its filled states, over all its element's atoms, and its marks are the means around their 10% and 90% points. Its count includes its share of the bonds, so a formally empty shell has one too.", "Energies are from the Fermi level, and states are counted down to −17 eV. A shell may have gaps between its marks, so its centre is a mean and needn't be a level. Weight in a distant band can pull a mark far out, and the centre too.", "Densities of states are of both spins, and are converged to about 5%, except beside narrow peaks and in dips. Those at the Fermi level are averaged over about 0.1 eV, so beside a steep edge they take in its tail.", "The rest of the states lies in shells that aren't named, such as most elements' outer s, or in no orbital, as between the atoms. Most metals' empty p shells aren't projected on, so their neighbours' counts and shares take in part of that weight.", "The d shell of Y is wide enough to take in part of the neighbours' states, so its weight in the filled states and at the Fermi level can be too high.", "The remaining notes are on the crystal's structure and ground state.", "r²SCAN can give a metal moments that are too large, or that the real one lacks, and can choose the wrong order."], "values": {"filled_shells": {"Y 4d": {"electrons_per_atom": 2.0, "centre_eV": null, "lower_mark_eV": null, "upper_mark_eV": -0.4}, "C 2p": {"electrons_per_atom": 3.3, "centre_eV": -2.28, "lower_mark_eV": -3.4, "upper_mark_eV": -1.3}, "P 3p": {"electrons_per_atom": 3.9, "centre_eV": -3.44, "lower_mark_eV": -4.3, "upper_mark_eV": -2.2}}, "states_at_the_fermi_level_per_eV_per_atom": 0.42, "mean_states_per_eV_per_atom_in_ranges_from_the_fermi_level": {"−1.5 to 0 eV": 0.59, "−0.3 to 0 eV": 0.41, "0 to 0.3 eV": 0.62, "0 to 1.5 eV": 0.74}, "shares_at_the_fermi_level_percent": {"Y 4d": 83, "P 3p": 3, "C 2p": 3, "the rest": 11}, "states_at_the_fermi_level_per_eV_per_atom_of_its_element": {"Y 4d": 0.52, "C 2p": 0.1, "P 3p": 0.053}}, "structure": {"cell": {"a": 6.341, "b": 7.289, "c": 11.071, "beta": 122.25}, "sites": [["Y", "4e", 0.0979, 0.0349, 0.2442], ["Y", "4e", 0.2096, 0.6956, 0.0609], ["Y", "4e", 0.3806, 0.1727, 0.0584], ["C", "2a", 0, 0, 0], ["P", "4e", 0.3213, 0.1225, 0.7591]], "relaxed_in": "r²SCAN", "starting_structure": "a calculated one from the Alexandria database"}, "ground_state": {"method": "r²SCAN", "program": "our DFT code", "energy_above_hull_meV_per_atom": 38, "magnetic_order": "ferromagnetic", "kind_of_order_is_decided_in_this_method": false}, "notes_on_the_results": {"notes": ["Part of Y 4d lies far down, among the s bands, which pull its lower mark down to −6.6 eV, and can pull its centre too, which comes out at −1.98 eV, so neither is given as a value.", "Within 1.5 eV of the Fermi level the density of states, per eV and atom and averaged over about 0.1 eV, is highest (1.02) at −0.75 eV. It stays above half of that from −1.08 to −0.23 eV. Within 1.5 eV of the Fermi level it is lowest (0.076) at the lower end of that range."]}, "run_times": {"this_property": ["Our DFT code, r²SCAN single point with density of states (18 atoms, 120 k-points, 693-point k-mesh for the density of states, spin-polarised): 2.7 min on 16 vCPUs (Intel Xeon)."]}}